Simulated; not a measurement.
{"formula": "Sc2ZnGa9", "space_group": "P4/mmm", "property": "optical response and colour of a metal", "method": {"name": "r²SCAN", "program": "dft", "known_error": "In our tests on 21 metals, its reflectance near 633 nm missed the measured one by 4 percentage points in the median, but by 19 to 28 in copper, TiN and AuAl₂, and in an earlier test by 38 in VN."}, "notes": ["The spectrum is that of independent particles, without local fields or spin–orbit coupling. The free electrons' damping isn't calculated, but taken as 0.1 eV. The transitions between bands are smeared by 0.1 eV, and their lifetimes, which would smooth peaks and dips, are left out.", "A reflectance is a flat surface's at normal incidence, and the colour is that of its mirror reflection in daylight. They and ε are means over polarisations. The film is free-standing and has that mean ε, and the sunlight is AM1.5G. The sphere is far smaller than the wavelength, and a value for a range is a mean over photon energy.", "The lowest plasmon is taken as the first energy at which ε₁ rises through zero with an ε₂ under 2, or under 5 if that zero is sharp. The strongest peak of energy loss can lie far higher. Over 8 eV ε₁ often grazes zero, so the plasmon can be many eV wide, and another zero could have counted. Its energy hasn't been tested against measurement."], "values": {"unscreened_plasma_energy_of_free_electrons_eV": 6.2, "least_unscreened_plasma_energy_over_polarisations_eV": 5.75, "polarisation_of_plasmon_and_onset": "across c", "lowest_plasmon_eV": 14.31, "interband_onset_eV": null, "reflectance_percent": {"450 nm": 78, "550 nm": 78, "633 nm": 78, "650 nm": 79}, "permittivity_at_633_nm": {"ε1": -30, "ε2": 36}, "interband_ε2": {"0.5 eV": 139, "0.75 eV": 90, "1 eV": 80, "1.25 eV": 63, "1.5 eV": 59, "2 eV": 34, "3 eV": 12, "5 eV": 5.5}, "plasmonic_quality_−ε1/ε2_at_633_nm": 0.83, "colour_CIELAB": {"L*": 91, "a*": 0, "b*": 1, "C*": 1}, "sunlight_absorbed_by_an_opaque_piece_percent": 22, "daylight_through_a_10_nm_film_percent": 10, "width_of_hyperbolic_range_eV": 0.0, "absorption_of_a_small_sphere_in_water_um2_per_um3": {"400 to 700 nm": 7.2, "700 to 1350 nm": 2.0}, "mean_interband_ε2_from_800_to_2500_nm": 81}, "structure": {"cell": {"a": 4.074, "c": 12.259}, "sites": [["Sc", "2g", 0, 0, 0.3346], ["Zn", "1a", 0, 0, 0], ["Ga", "1c", 0.5, 0.5, 0], ["Ga", "2e", 0, 0.5, 0.5], ["Ga", "2h", 0.5, 0.5, 0.3361], ["Ga", "4i", 0, 0.5, 0.1602]], "relaxed_in": "r²SCAN", "starting_structure": "a calculated one from the Alexandria database"}, "ground_state": {"method": "r²SCAN", "program": "dft", "energy_above_hull_meV_per_atom": 83, "magnetic_order": "none"}, "notes_on_the_results": {"notes": ["The free electrons' plasma energy is 6.20 eV (6.4 across c and 5.8 along c). The plasmon is given for light polarised across c, where the crystal conducts best. With the transitions between bands, the lowest plasmon lies at 14.31 eV, where that polarisation's ε₁ rises through zero and ε₂, with the free electrons' part, is 0.13.", "For light polarised across c, the ε₂ of the transitions between bands is already over 1 at 0.3 eV, the lowest energy that is looked at, so no onset is given. A clear window, in which it stays under 1 just above the plasmon, is looked for only where the plasmon lies under 5 eV.", "At 633 nm, depending on the polarisation, it reflects 77% across c and 80% along c, a contrast of 3 points.", "The absorption of a small sphere of it in water has no strong, clear peak between 0.5 and 5 eV, but rises to 51 μm² per μm³ by 5 eV. The sphere's plasmon needs ε₁ near −3.5 and a small ε₂."]}, "run_times": {"this_property": ["r²SCAN single point with independent-particle optics (12 atoms, 288 k-points, 151 bands, k·p interpolation between the k-points): 88 s on 4 vCPUs (AMD EPYC)."]}}